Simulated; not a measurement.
{"formula": "V3(P2S6)2", "space_group": "C2", "property": "magnetic ground state among collinear orders", "method": {"name": "r²SCAN+rVV10", "program": "dft", "known_error": "On metals of V to Ni other than oxides and halides in our tests, it told rightly whether a magnet has a net moment or is an antiferromagnet in 82 of 96, made strong magnets' net moments 14% too large on average, and gave moments to 13 of 22 that have no magnetic order. Its competing phases and elements may have used any of our builds. Put on one zero, their energies agreed within 0.13 meV per atom in nine of ten, but about one magnetic run in fifty ended in another state."}, "notes": ["The moments are spins alone, and a site's is that within a sphere whose radius is about 0.4 of its atom's shortest bond.", "A label such as V1 counts that element's sites, in the structure's order.", "The polarisation is averaged over about 0.1 eV.", "Moments that are too large can reverse the polarisation's sign, as they do in iron.", "In our tests, without rVV10, r²SCAN made most magnetic metals' net moments too large, a few by over half. A weak moment can be several times too large, and even a large one may not be real.", "Without a U, r²SCAN+rVV10 can turn an insulating sulfide or selenide with moments into a metal, as r²SCAN did GaV₄S₈ in our tests, though most such metals had no gap in HSE06 either."], "caution": "Some of these results are doubtful; see the notes after them.", "structure": {"cell": {"a": 5.885, "b": 10.238, "c": 12.879, "beta": 99.08}, "sites": [["V", "2a", 0, 0, 0], ["V", "2a", 0, 0.3347, 0], ["V", "2b", 0, 0.8404, 0.5], ["P", "4c", 0.0289, 0.6671, 0.0854], ["P", "4c", 0.031, 0.1632, 0.5849], ["S", "4c", 0.1014, 0.9886, 0.3757], ["S", "4c", 0.1201, 0.1675, 0.8767], ["S", "4c", 0.125, 0.4991, 0.8755], ["S", "4c", 0.1258, 0.6774, 0.3761], ["S", "4c", 0.126, 0.8355, 0.8764], ["S", "4c", 0.1521, 0.3197, 0.3761]], "relaxed_in": "r²SCAN+rVV10", "starting_structure": "a calculated one from the Materials Project"}, "values": {"magnetic_order": "ferrimagnetic", "kind_of_order_is_decided_in_this_method": false, "net_moment_μB_per_formula_unit": 1.09, "magnetisation_T": 0.033, "site_moments_μB": {"V1": -2.2, "V2": 2.18, "V3": 1.21, "S1": -0.04, "S6": -0.04}, "spin_polarisation_at_fermi_level_percent": 32, "list_of_orders": [{"order": "spins opposed in all of the V1–V2 pairs at 3.42 Å, all at 3.46 Å and half of the V2–V3 pairs at 6.62 Å", "energy_meV_per_magnetic_atom": -151}, {"order": "the ground state's order (spins opposed in all of the V1–V2 pairs at 3.42 Å, all at 3.46 Å and none of the V2–V3 pairs at 6.62 Å)", "energy_meV_per_magnetic_atom": -151}, {"order": "spins opposed in all of the V1–V2 pairs at 3.42 Å, all at 3.46 Å and all of the V2–V3 pairs at 6.62 Å", "energy_meV_per_magnetic_atom": -150}, {"order": "parallel spins", "energy_meV_per_magnetic_atom": 0}]}, "ground_state": {"method": "r²SCAN+rVV10", "program": "dft", "energy_above_hull_meV_per_atom": 14}, "notes_on_the_results": {"notes": ["By their coarse meshes of k-points, the list's energies can be several meV off.", "The magnetic order is undecided, since the lowest states are too close to rank with confidence. One of them has opposed spins and no net moment, and the values are for another. Spins are opposed in all of the V1–V2 pairs at 3.39 Å and in all at 3.43 Å.", "This is the lowest state found from 21 collinear starts. The list's distances and energies, per V, are from rougher runs with fewer k-points, on the structure relaxed from parallel spins. With the two compared states relaxed and with the full k-points, this state lies 158 meV per V below parallel spins. The list leaves out further states, from −104 up.", "It isn't a half-metal: the minority spin has a gap of 1.04 eV, but the bands that touch have opposite spins."]}}